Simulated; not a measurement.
{"formula": "Tl5NpO6", "space_group": "C2/m", "property": "Mössbauer parameters", "of": {"nucleus": "237Np"}, "method": {"name": "r²SCAN", "program": "dft", "known_error": "In our tests its isomer shifts missed 6 measured ones by 6 mm/s on average, of a range of 92."}, "notes": ["The parameters are for atoms at rest. They are calculated with harder PAW data than usual. Velocities are for the γ ray of 59.54 keV. The coupling is eQVzz, for the ground level's tabulated quadrupole moment Q of +3886 mb (Stone, IAEA, INDC(NDS)-0833, 2021).", "The isomer shift is against NpAl₂, from the density at the nucleus by a straight line that is fitted to the measured shifts of 6 sites. So few sites, of which only one is in a metal, make the known error itself unsure. The one of Np(VI) was missed by 16 mm/s when it was left out of the fit. We haven't compared this nucleus's calculated couplings with measured ones.", "Spin–orbit coupling is left out, which can move the gradients at and beside Tl and Np. In our tests it moved some heavy elements' by next to nothing, and Bi's in Bi₂Se₃ by over half.", "The remaining notes are on the crystal's structure and ground state.", "Where empty 5f levels set the gap, that in r²SCAN can be far narrower than a hybrid functional's, and we haven't tested it against measurement.", "With spin–orbit coupling a gap in r²SCAN is usually too narrow, so it needn't be nearer the real one than the gap without."], "structure": {"cell": {"a": 6.759, "b": 11.579, "c": 6.356, "beta": 108.58}, "sites": [["Tl", "2a", 0, 0, 0], ["Tl", "4g", 0, 0.3398, 0], ["Tl", "4h", 0, 0.1667, 0.5], ["Np", "2d", 0, 0.5, 0.5], ["O", "4i", 0.3304, 0, 0.732], ["O", "8j", 0.1859, 0.3796, 0.6788]], "relaxed_in": "r²SCAN", "starting_structure": "a calculated one from the Alexandria database"}, "values": {"sites": {"Np": {"isomer_shift_mm_per_s": -81, "quadrupole_coupling_mm_per_s": -50.4, "Vzz_1e21_V_per_m2": -25.8, "asymmetry": 0.13, "Vzz_axis": "towards a neighbouring O"}}}, "ground_state": {"method": "r²SCAN", "program": "dft", "energy_above_hull_meV_per_atom": 60, "magnetic_order": "none"}, "run_times": {"this_property": ["r²SCAN single point with electric field gradients (12 atoms, 180 k-points, 800 eV cutoff): 83 s on 4 vCPUs (Intel Xeon)."]}}